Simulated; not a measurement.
{"series": "Wurtzites with 4 Ga on cation sites, in a cell of 48 formula units, stress-free", "what_changes": "the host", "about": "These values are gathered from the members' own records, and the series may have further members that aren't given here. A pair of members is compared in the methods that have both. The methods disagree on it if two put it in opposite orders, each by more than any stated margin, and it's otherwise too close to tell if one is within that margin. Signs are counted likewise. A percentage is null where the mean size is within the margin. Agreement between methods doesn't show that they're right.", "quantities": [{"quantity": "the rock salt phase's energy over the wurtzite phase's, in meV per formula unit", "methods_and_checks": ["DFT, from structures that the learned potential PET-MAD proposed. Each semilocal functional has its own relaxations, and any other method is a single point on those of r²SCAN+rVV10. Rock salt's cations are always quasi-random. The nearest checks against measurements follow, for r²SCAN+rVV10. The dopant's share past which rock salt is lower than wurtzite, against where it first appears in films: 33% off on 4 values (mark 25%). This missed our marks. It's 49% against 35 to 40% in AlScN, 37% against 58% in ZnMgO, and 19% against 30% in AlCrN."], "members": [{"member": "AlN", "r²SCAN+rVV10": 365.3, "r²SCAN": 407.9, "PBEsol": 276.6, "LDA": 265.4, "HSE06": 360.0}, {"member": "Al0.75Sc0.25N", "r²SCAN+rVV10": 201.5, "r²SCAN": 247.5, "PBEsol": 123.4, "LDA": 104.4, "HSE06": 210.3}, {"member": "Al0.67Sc0.33N", "r²SCAN+rVV10": 140.2, "r²SCAN": 187.0, "PBEsol": 70.3, "LDA": 48.9, "HSE06": 153.6}, {"member": "Al0.83Sc0.17N", "r²SCAN+rVV10": 255.7, "r²SCAN": 300.7, "PBEsol": 172.3, "LDA": 155.9, "HSE06": 259.6}], "agreement": {"margin": 2.0, "all methods": {"on_each_member's_sign": {"agree": 4, "disagree": 0}, "on_each_pair's_order": {"agree": 6, "disagree": 0}}, "r²SCAN against r²SCAN+rVV10": {"on_each_member's_sign": {"agree": 4, "disagree": 0}, "on_each_pair's_order": {"agree": 6, "disagree": 0}, "mean_difference": 45.1, "mean_absolute_difference_as_percent_of_the_mean_size": 18.7, "mean_absolute_difference_in_changes_between_members_as_percent_of_their_mean_size": 1.9}, "PBEsol against r²SCAN+rVV10": {"on_each_member's_sign": {"agree": 4, "disagree": 0}, "on_each_pair's_order": {"agree": 6, "disagree": 0}, "mean_difference": -80.0, "mean_absolute_difference_as_percent_of_the_mean_size": 33.3, "mean_absolute_difference_in_changes_between_members_as_percent_of_their_mean_size": 8.5}, "LDA against r²SCAN+rVV10": {"on_each_member's_sign": {"agree": 4, "disagree": 0}, "on_each_pair's_order": {"agree": 6, "disagree": 0}, "mean_difference": -97.0, "mean_absolute_difference_as_percent_of_the_mean_size": 40.3, "mean_absolute_difference_in_changes_between_members_as_percent_of_their_mean_size": 3.9}, "HSE06 against r²SCAN+rVV10": {"on_each_member's_sign": {"agree": 4, "disagree": 0}, "on_each_pair's_order": {"agree": 6, "disagree": 0}, "mean_difference": 5.2, "mean_absolute_difference_as_percent_of_the_mean_size": 3.3, "mean_absolute_difference_in_changes_between_members_as_percent_of_their_mean_size": 8.4}}}, {"quantity": "the wurtzite phase's gap, in eV", "methods_and_checks": ["DFT, from structures that the learned potential PET-MAD proposed. Each semilocal functional has its own relaxations, and any other method is a single point on those of r²SCAN+rVV10. The gap counts a defect's level. The nearest checks against measurements follow. The HSE06 gap, against AlScN, AlBN, AlYN and ZnMgO films: 12% off on 13 values (mark 10%); the changes are 39% off; 7 of 8 go the right way. This missed our marks."], "members": [{"member": "AlN", "r²SCAN+rVV10": 4.62, "r²SCAN": 4.63, "PBEsol": 3.88, "LDA": 4.18, "HSE06": 5.38}, {"member": "Al0.75Sc0.25N", "r²SCAN+rVV10": 3.94, "r²SCAN": 3.98, "PBEsol": 3.46, "LDA": 3.43, "HSE06": 4.82}, {"member": "Al0.67Sc0.33N", "r²SCAN+rVV10": 3.71, "r²SCAN": 3.76, "PBEsol": 3.22, "LDA": 3.17, "HSE06": 4.58}, {"member": "Al0.83Sc0.17N", "r²SCAN+rVV10": 4.26, "r²SCAN": 4.28, "PBEsol": 3.69, "LDA": 3.75, "HSE06": 5.1}], "agreement": {"margin": 0.03, "all methods": {"on_each_member's_sign": {"agree": 4, "disagree": 0}, "on_each_pair's_order": {"agree": 6, "disagree": 0}}, "r²SCAN against r²SCAN+rVV10": {"on_each_member's_sign": {"agree": 4, "disagree": 0}, "on_each_pair's_order": {"agree": 6, "disagree": 0}, "mean_difference": 0.03, "mean_absolute_difference_as_percent_of_the_mean_size": 0.7, "mean_absolute_difference_in_changes_between_members_as_percent_of_their_mean_size": 4.6}, "PBEsol against r²SCAN+rVV10": {"on_each_member's_sign": {"agree": 4, "disagree": 0}, "on_each_pair's_order": {"agree": 6, "disagree": 0}, "mean_difference": -0.57, "mean_absolute_difference_as_percent_of_the_mean_size": 13.8, "mean_absolute_difference_in_changes_between_members_as_percent_of_their_mean_size": 28.2}, "LDA against r²SCAN+rVV10": {"on_each_member's_sign": {"agree": 4, "disagree": 0}, "on_each_pair's_order": {"agree": 6, "disagree": 0}, "mean_difference": -0.5, "mean_absolute_difference_as_percent_of_the_mean_size": 12.1, "mean_absolute_difference_in_changes_between_members_as_percent_of_their_mean_size": 9.8}, "HSE06 against r²SCAN+rVV10": {"on_each_member's_sign": {"agree": 4, "disagree": 0}, "on_each_pair's_order": {"agree": 6, "disagree": 0}, "mean_difference": 0.838, "mean_absolute_difference_as_percent_of_the_mean_size": 20.3, "mean_absolute_difference_in_changes_between_members_as_percent_of_their_mean_size": 12.8}}}, {"quantity": "the barrier to uniform reversal by the layered hexagonal structure, in meV per formula unit", "methods_and_checks": ["DFT, from structures that the learned potential PET-MAD proposed. Each semilocal functional has its own relaxations, and any other method is a single point on those of r²SCAN+rVV10. A barrier is its top over the starting state, so it leaves out the larger climb from any lower structure on the way. Barriers have no measured values. The nearest checks against measurements follow, for r²SCAN+rVV10. The steepest slope of a uniform reversal's energy against its polarisation, in stress-free cells, against alloy films' coercive fields: 4.0 times as large on 9 values (mark 50%). This missed our marks. In clamped AlScN it's 6 times. Films switch by nuclei and moving walls. That slope's relative changes, against those of coercive fields: the changes are 39% off; 12 of 14 go the right way. This met our marks."], "members": [{"member": "AlN", "r²SCAN+rVV10": 256.7, "r²SCAN": 266.0, "PBEsol": 224.4, "LDA": 225.1, "HSE06": 254.6}, {"member": "Al0.75Sc0.25N", "r²SCAN+rVV10": 139.5, "r²SCAN": 149.6, "PBEsol": 106.4, "LDA": 101.2, "HSE06": 138.5}, {"member": "Al0.67Sc0.33N", "r²SCAN+rVV10": 97.6, "r²SCAN": 107.6, "PBEsol": 68.2, "LDA": 61.7, "HSE06": 97.3}, {"member": "Al0.83Sc0.17N", "r²SCAN+rVV10": 173.9, "r²SCAN": 183.9, "PBEsol": 139.6, "LDA": 135.8, "HSE06": 172.3}], "agreement": {"margin": 2.0, "all methods": {"on_each_member's_sign": {"agree": 4, "disagree": 0}, "on_each_pair's_order": {"agree": 6, "disagree": 0}}, "r²SCAN against r²SCAN+rVV10": {"on_each_member's_sign": {"agree": 4, "disagree": 0}, "on_each_pair's_order": {"agree": 6, "disagree": 0}, "mean_difference": 9.85, "mean_absolute_difference_as_percent_of_the_mean_size": 5.9, "mean_absolute_difference_in_changes_between_members_as_percent_of_their_mean_size": 0.5}, "PBEsol against r²SCAN+rVV10": {"on_each_member's_sign": {"agree": 4, "disagree": 0}, "on_each_pair's_order": {"agree": 6, "disagree": 0}, "mean_difference": -32.3, "mean_absolute_difference_as_percent_of_the_mean_size": 19.3, "mean_absolute_difference_in_changes_between_members_as_percent_of_their_mean_size": 3.0}, "LDA against r²SCAN+rVV10": {"on_each_member's_sign": {"agree": 4, "disagree": 0}, "on_each_pair's_order": {"agree": 6, "disagree": 0}, "mean_difference": -36.0, "mean_absolute_difference_as_percent_of_the_mean_size": 21.6, "mean_absolute_difference_in_changes_between_members_as_percent_of_their_mean_size": 4.4}, "HSE06 against r²SCAN+rVV10": {"on_each_member's_sign": {"agree": 4, "disagree": 0}, "on_each_pair's_order": {"agree": 6, "disagree": 0}, "mean_difference": -1.25, "mean_absolute_difference_as_percent_of_the_mean_size": 0.7, "mean_absolute_difference_in_changes_between_members_as_percent_of_their_mean_size": 1.2}}}, {"quantity": "the barrier on the lowest free path found, in meV per formula unit", "methods_and_checks": ["DFT, from structures that the learned potential PET-MAD proposed. Each semilocal functional has its own relaxations, and any other method is a single point on those of r²SCAN+rVV10. A barrier is its top over the starting state, so it leaves out the larger climb from any lower structure on the way. On a free path the rows of atoms needn't reverse in step, so its barrier depends on the cell's size. The main method is r²SCAN+rVV10. The other methods have only the saddle that is highest in the main one. Barriers have no measured values. The nearest checks against measurements follow, for r²SCAN+rVV10. The steepest slope of a uniform reversal's energy against its polarisation, in stress-free cells, against alloy films' coercive fields: 4.0 times as large on 9 values (mark 50%). This missed our marks. In clamped AlScN it's 6 times. Films switch by nuclei and moving walls. That slope's relative changes, against those of coercive fields: the changes are 39% off; 12 of 14 go the right way. This met our marks."], "members": [{"member": "AlN", "r²SCAN+rVV10": 94.5, "r²SCAN": 90.6, "PBEsol": 92.0, "LDA": 95.9, "HSE06": 90.8}, {"member": "Al0.75Sc0.25N", "r²SCAN+rVV10": 75.2, "r²SCAN": 72.9, "PBEsol": 71.5, "LDA": 73.8, "HSE06": 72.1}, {"member": "Al0.67Sc0.33N", "r²SCAN+rVV10": 65.6, "r²SCAN": 63.5, "PBEsol": 62.1, "LDA": 62.5, "HSE06": 62.3}, {"member": "Al0.83Sc0.17N", "r²SCAN+rVV10": 78.3, "r²SCAN": 75.4, "PBEsol": 75.4, "LDA": 78.1, "HSE06": 74.9}], "agreement": {"margin": 2.0, "all methods": {"on_each_member's_sign": {"agree": 4, "disagree": 0}, "on_each_pair's_order": {"agree": 6, "disagree": 0}}, "r²SCAN against r²SCAN+rVV10": {"on_each_member's_sign": {"agree": 4, "disagree": 0}, "on_each_pair's_order": {"agree": 6, "disagree": 0}, "mean_difference": -2.8, "mean_absolute_difference_as_percent_of_the_mean_size": 3.6, "mean_absolute_difference_in_changes_between_members_as_percent_of_their_mean_size": 6.7}, "PBEsol against r²SCAN+rVV10": {"on_each_member's_sign": {"agree": 4, "disagree": 0}, "on_each_pair's_order": {"agree": 6, "disagree": 0}, "mean_difference": -3.15, "mean_absolute_difference_as_percent_of_the_mean_size": 4.0, "mean_absolute_difference_in_changes_between_members_as_percent_of_their_mean_size": 4.7}, "LDA against r²SCAN+rVV10": {"on_each_member's_sign": {"agree": 4, "disagree": 0}, "on_each_pair's_order": {"agree": 6, "disagree": 0}, "mean_difference": -0.825, "mean_absolute_difference_as_percent_of_the_mean_size": 1.9, "mean_absolute_difference_in_changes_between_members_as_percent_of_their_mean_size": 16.4}, "HSE06 against r²SCAN+rVV10": {"on_each_member's_sign": {"agree": 4, "disagree": 0}, "on_each_pair's_order": {"agree": 6, "disagree": 0}, "mean_difference": -3.38, "mean_absolute_difference_as_percent_of_the_mean_size": 4.3, "mean_absolute_difference_in_changes_between_members_as_percent_of_their_mean_size": 2.1}}}, {"quantity": "the polarisation that reverses by the layered hexagonal structure, in μC/cm²", "methods_and_checks": ["DFT, from structures that the learned potential PET-MAD proposed. Each semilocal functional has its own relaxations, and any other method is a single point on those of r²SCAN+rVV10. The nearest checks against measurements follow, for r²SCAN+rVV10. The polarisation, against the remanent one of AlScN, AlBN, AlYN, AlGdN, GaScN and ZnMgO films: 7% off on 15 values (mark 10%); the changes are 37% off; 6 of 6 go the right way. This met our marks."], "members": [{"member": "AlN", "r²SCAN+rVV10": 135.3, "r²SCAN": 135.0, "PBEsol": 134.2, "LDA": 136.5}, {"member": "Al0.75Sc0.25N", "r²SCAN+rVV10": 118.1, "r²SCAN": 118.4, "PBEsol": 117.2, "LDA": 118.4}, {"member": "Al0.67Sc0.33N", "r²SCAN+rVV10": 111.6, "r²SCAN": 112.3, "PBEsol": 110.2, "LDA": 110.6}, {"member": "Al0.83Sc0.17N", "r²SCAN+rVV10": 124.2, "r²SCAN": 124.2, "PBEsol": 123.3, "LDA": 125.0}], "agreement": {"margin": 0.3, "all methods": {"on_each_member's_sign": {"agree": 4, "disagree": 0}, "on_each_pair's_order": {"agree": 6, "disagree": 0}}, "r²SCAN against r²SCAN+rVV10": {"on_each_member's_sign": {"agree": 4, "disagree": 0}, "on_each_pair's_order": {"agree": 6, "disagree": 0}, "mean_difference": 0.175, "mean_absolute_difference_as_percent_of_the_mean_size": 0.3, "mean_absolute_difference_in_changes_between_members_as_percent_of_their_mean_size": 4.3}, "PBEsol against r²SCAN+rVV10": {"on_each_member's_sign": {"agree": 4, "disagree": 0}, "on_each_pair's_order": {"agree": 6, "disagree": 0}, "mean_difference": -1.08, "mean_absolute_difference_as_percent_of_the_mean_size": 0.9, "mean_absolute_difference_in_changes_between_members_as_percent_of_their_mean_size": 2.2}, "LDA against r²SCAN+rVV10": {"on_each_member's_sign": {"agree": 4, "disagree": 0}, "on_each_pair's_order": {"agree": 6, "disagree": 0}, "mean_difference": 0.325, "mean_absolute_difference_as_percent_of_the_mean_size": 0.7, "mean_absolute_difference_in_changes_between_members_as_percent_of_their_mean_size": 9.2}}}]}